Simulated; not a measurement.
{"formula": "Ba4Mn3ScO12", "space_group": "R-3m", "property": "magnetic moments under pressure", "method": {"name": "r²SCAN+U (U = 1.7 eV on Mn), from cells of slightly less and more volume with the shape and atoms relaxed, at 0 K", "program": "dft", "known_error": "In our tests of r²SCAN on three strongly magnetic metals, the net moment's fall with pressure was within 12% of the measured one in two of them, but three times too small in YFe₂, and in 29 crystals whose d ln m/d ln V was 1 or more, another meta-GGA found no magnetic order in half, and typically differed by a factor of two in the rest."}, "notes": ["The remaining notes are on the crystal's structure and ground state.", "r²SCAN+U can choose the wrong magnetic order, or give one to a crystal that really has none."], "caution": "The crystal's structure or ground state is in some doubt; see the notes after the results.", "values": {"log_moment_slope_with_log_volume": 0.5, "hydrostatic_bulk_modulus_GPa": 124}, "structure": {"cell": {"a": 5.736, "c": 27.969}, "sites": [["Ba", "6c", 0, 0, 0.2138], ["Ba", "6c", 0, 0, 0.3713], ["Mn", "3a", 0, 0, 0], ["Mn", "6c", 0, 0, 0.0903], ["Sc", "3b", 0, 0, 0.5], ["O", "18h", 0.1467, 0.8533, 0.9568], ["O", "18h", 0.1592, 0.8408, 0.1246]], "relaxed_in": "r²SCAN+U (U = 1.7 eV on Mn)", "starting_structure": "a guess, made by putting other elements into another crystal's structure, and relaxing or resizing it with learned potentials"}, "ground_state": {"method": "r²SCAN+U", "program": "dft", "energy_above_hull_meV_per_atom": 0, "magnetic_order": "antiferromagnetic", "kind_of_order_is_decided_in_this_method": false}, "notes_on_the_results": {"notes": ["With 2% less and more volume (steps of 0.02 in ln V), and the shape and atoms relaxed, in the same magnetic order, the pressure changes by +2.62 and −2.36 GPa, which is a bulk modulus of 124 GPa. Each 1% of volume changes a by 0.34% and c by 0.31%.", "The integral of the spin density's size, which is 0.50 μB per atom, changes by −1.00% when squeezed and by +0.98% when stretched, so d ln m/d ln V is 0.50.", "The remaining notes are on the crystal's structure and ground state.", "The magnetic order is undecided, since the lowest states are too close to rank with confidence.", "In its magnetic order, a distortion strains the crystal by up to 0.7% and shifts atoms by up to 0.02 Å, which is averaged out in the structure that is given.", "The ground state's Fermi level lies less than 0.1 eV below a gap of about 2.6 eV, with 2 holes between them for every 40 atoms. A functional without exact exchange, or a high symmetry, can spread out a carrier that the real crystal traps.", "The crystal comes out as a metal with its U, which suits insulators: a U favours moments, and an order of charges or orbitals that would open a gap can be missed."]}, "run_times": {"this_property": ["r²SCAN+U relaxation in a fixed cell, 7 runs (40 atoms, 168 k-points, spin-polarised): from 1.9 min (2 steps) to 3.8 min (4 steps) on 16 vCPUs (AMD EPYC), summing to 21 min."]}}